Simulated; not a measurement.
{"material": "LaAlGe", "space_group": "I4_1md (109)", "method": "Plane-wave PAW DFT in our DFT code, on a perfect, fully ordered crystal, which may really be disordered, or stable only at another pressure or temperature. The main method, r²SCAN, relaxed it at 0 K within its space group, and searched its primitive cell for a lower electronic or magnetic state. Its Fermi surface is in r²SCAN, PBEsol, LAK (the meta-GGA of Lebeda, Aschebrock and Kümmel), HSE06 and r²SCAN with spin–orbit coupling, all from that structure and any moments, with no further search. Spin–orbit coupling is left out unless it's named. The interpolated bands were cut into sheets at a row of energies, for a thermal mean at 295 K, and Chambers's formula was summed over the electrons' semiclassical orbits on them, without magnetic breakdown. Except in any section on phonons, the scattering isn't calculated. Every state is assumed to have either the same mean free path λ or the same relaxation time, whose size then cancels from the weak-field Hall coefficient. In r²SCAN with spin–orbit coupling the sheets are the program's coarser ones, since the run with the usual ones failed. The Hall tensors for assumed scattering in r²SCAN with spin–orbit coupling, at 295 K, and any bands' parts of them, come instead from further runs, in which our own code summed the weak-field limit of Chambers's formula over the sheets' triangles, with no orbits. Those sheets were cut at the usual accuracy.", "definitions": "The Hall tensor R is that of E = (R B) × J, and is negative for electrons. Its mean is a third of its trace. The Hall density is 1/|eR|, from that mean, and counts the carriers only for a single round pocket. ρλ is the resistivity times an equal path, and its mean is that of the mean conductivity. The Hall mobility is the size of the mean R over the mean resistivity, so in an anisotropic metal it mixes directions. It's left out where the anisotropy is extreme, or puts it above the mobility for every choice of axes. The ballistic conductance is per area of the named plane. x lies along a, y in the plane of a and b, and z at right angles to both.", "tests": "Our tests, as shares of a Hall tensor's largest component (or of 0.5e-10 m³/C, if that is more), for assumed scattering: in the main method, finer meshes and sheets moved about 4,000 metals' tensors at 0 K by a median 0.3%, about one in 100 by over 10%, and the worst by 56%. Our own sum over the triangles stands in for the orbits where the usual sheets failed, where ρλ differs over tenfold between directions, or where the tensors at 0 and 295 K lie very far apart. In PBEsol, VASP with BoltzTraP2 repeated 131 cells of up to 8 atoms within a median 2.5% for equal paths and 5% for equal times, though a tenth were over about 20% off, and the worst 73%. The finer settings moved the mean transverse magnetoresistance at 100 T nm by a median 0.3% of itself and up to 20%, where it's over 0.001%. HSE06's k-mesh is twice as coarse as the others', and neither it nor the phonons' meshes were tested.", "lab_check": "Our Hall coefficients missed their lab check, which was fixed beforehand for equal paths. In 15 nonmagnetic compounds at room temperature, two of them silicides and none an aluminide, the main method's differed from the measured ones by a median 59%, with one sign wrong, and 5 of 14 elements' signs were wrong too. For equal times the compounds' differed by 57%, with no sign wrong. With the phonons' own scattering they differed by 39%, with no sign wrong, in the 14 that gave a value. Most of the measurements are of films or were read off figures, and three doubtful ones were left out. Other studies of three of our worst misses, which we looked for only afterwards, differ from those used by up to tenfold and lie nearer to ours, so these figures may overstate our errors up to twofold.", "series": ["Crystals in I4_1md with 2 Ge, 2 La and 2 X in the primitive cell: Hall coefficients"], "doubts": ["Some of these results are doubtful; see the notes after them."], "with_the_phonons'_scattering": "Its phonons weren't calculated, so its stability is unchecked too.", "Hall_coefficient_at_295_K_for_assumed_scattering_1e-10_m3_C": {"r²SCAN": {"equal_mean_free_paths": {"field along a": -18.5, "field along c": 38.7, "mean": 0.536}, "equal_relaxation_times": {"field along a": -7.11, "field along c": 85.0, "mean": 23.6}}, "PBEsol": {"equal_mean_free_paths": {"field along a": -8.9, "field along c": -1.09, "mean": -6.3}, "equal_relaxation_times": {"field along a": 6.36, "field along c": 40.6, "mean": 17.8}}, "LAK": {"equal_mean_free_paths": {"field along a": -37.0, "field along c": 83.6, "mean": 3.21}, "equal_relaxation_times": {"field along a": -29.4, "field along c": 130.0, "mean": 23.8}}, "HSE06": {"equal_mean_free_paths": {"field along a": -87.1, "field along c": 109.0, "mean": -21.9}, "equal_relaxation_times": {"field along a": -80.0, "field along c": 157.0, "mean": -1.12}}, "r²SCAN with spin–orbit coupling": {"equal_mean_free_paths": {"field along a": -17.2, "field along c": 31.0, "mean": -1.15}, "equal_relaxation_times": {"field along a": 8.98, "field along c": 76.5, "mean": 31.5}}}, "its_mean_for_equal_paths": {"sign": "The methods disagree on its sign.", "range_across_methods_1e-10_m3_C": 25.1, "as_percent_of_their_mean_size": 380.0, "equal_times_give_the_opposite_sign_in": ["PBEsol", "r²SCAN with spin–orbit coupling"]}, "from_that_mean": {"HSE06": {"sign": "as of electrons", "Hall_density_1e22_per_cm3": 0.285, "Hall_density_per_atom": 0.0672, "Hall_mobility_for_each_nm_of_path_cm2_V_s": 1.42}}, "by_band_in_r²SCAN_for_equal_paths": {"about": "The bands near the Fermi level, upwards in energy, but for those with next to no part. Two that a screw axis sticks together on a face of the zone count as one.", "bands": [{"percent_of_the_conductivity": 48.2, "part_of_the_mean_Hall_coefficient_1e-10_m3_C": 148.0}, {"percent_of_the_conductivity": 51.8, "part_of_the_mean_Hall_coefficient_1e-10_m3_C": -148.0}, {"percent_of_the_conductivity": 0.0, "part_of_the_mean_Hall_coefficient_1e-10_m3_C": -0.011}]}, "magnetoresistance": {"about": "The rise of the resistivity in a field, in % and to no finer than 0.001, for equal paths. It depends only on the field times the path. A mean is over fields and currents along x, y and z. These values have no lab check.", "transverse_mean": {"r²SCAN": {"100 T nm": 11.0, "1000 T nm": 290.0}, "PBEsol": {"100 T nm": 8.8, "1000 T nm": 290.0}, "LAK": {"100 T nm": 12.0, "1000 T nm": 320.0}, "HSE06": {"100 T nm": 14.0, "1000 T nm": 380.0}, "r²SCAN with spin–orbit coupling": {"100 T nm": 10.0, "1000 T nm": 290.0}}, "longitudinal_mean": {"r²SCAN": {"100 T nm": 2.4, "1000 T nm": 23.0}, "PBEsol": {"100 T nm": 1.9, "1000 T nm": 20.0}, "LAK": {"100 T nm": 2.7, "1000 T nm": 24.0}, "HSE06": {"100 T nm": 3.0, "1000 T nm": 22.0}, "r²SCAN with spin–orbit coupling": {"100 T nm": 2.2, "1000 T nm": 23.0}}, "in_r²SCAN_at_100_T_nm": {"field along x": {"current along x": 1.9, "current along y": 12.0, "current along z": 9.8}, "field along y": {"current along x": 12.0, "current along y": 1.9, "current along z": 9.8}, "field along z": {"current along x": 10.0, "current along y": 10.0, "current along z": 3.2}}}, "Fermi_surface": {"r²SCAN": {"rho_lambda_1e-16_ohm_m2": {"along a": 103.0, "along c": 150.0, "mean": 115.0}, "mean_speed_1e5_m_s": 4.57, "ballistic_conductance_1e15_S_m2": {"(001)": 0.052, "(100)": 0.0664, "(110)": 0.0709, "(101)": 0.0662, "(111)": 0.0707}}, "PBEsol": {"rho_lambda_1e-16_ohm_m2": {"along a": 85.2, "along c": 114.0, "mean": 93.1}, "mean_speed_1e5_m_s": 4.2, "ballistic_conductance_1e15_S_m2": {"(001)": 0.0655, "(100)": 0.0825, "(110)": 0.0854, "(101)": 0.082, "(111)": 0.0853}}, "LAK": {"rho_lambda_1e-16_ohm_m2": {"along a": 117.0, "along c": 161.0, "mean": 128.0}, "mean_speed_1e5_m_s": 4.83, "ballistic_conductance_1e15_S_m2": {"(001)": 0.0485, "(100)": 0.0587, "(110)": 0.0628, "(101)": 0.0586, "(111)": 0.0627}}, "HSE06": {"rho_lambda_1e-16_ohm_m2": {"along a": 138.0, "along c": 204.0, "mean": 155.0}, "mean_speed_1e5_m_s": 5.43, "ballistic_conductance_1e15_S_m2": {"(001)": 0.0391, "(100)": 0.0491, "(110)": 0.053, "(101)": 0.0489, "(111)": 0.0527}}, "r²SCAN with spin–orbit coupling": {"rho_lambda_1e-16_ohm_m2": {"along a": 105.0, "along c": 152.0, "mean": 117.0}, "mean_speed_1e5_m_s": 4.48, "ballistic_conductance_1e15_S_m2": {"(001)": 0.0511, "(100)": 0.0648, "(110)": 0.0692, "(101)": 0.0647, "(111)": 0.0691}}}, "at_0_K": {"Hall_coefficient_1e-10_m3_C": {"r²SCAN": {"equal_mean_free_paths": {"field along a": -81.0, "field along c": 33.9, "mean": -42.7}, "equal_relaxation_times": {"field along a": -59.2, "field along c": 112.0, "mean": -2.08}}, "PBEsol": {"equal_mean_free_paths": {"field along a": -29.7, "field along c": -11.5, "mean": -23.6}, "equal_relaxation_times": {"field along a": -18.7, "field along c": 42.7, "mean": 1.78}}, "LAK": {"equal_mean_free_paths": {"field along a": -131.0, "field along c": 137.0, "mean": -41.7}, "equal_relaxation_times": {"field along a": -98.6, "field along c": 176.0, "mean": -7.14}}, "HSE06": {"equal_mean_free_paths": {"field along a": -210.0, "field along c": 173.0, "mean": -82.5}, "equal_relaxation_times": {"field along a": -179.0, "field along c": 207.0, "mean": -50.8}}, "r²SCAN with spin–orbit coupling": {"equal_mean_free_paths": {"field along a": -80.4, "field along c": 10.6, "mean": -50.1}, "equal_relaxation_times": {"field along a": -49.8, "field along c": 80.9, "mean": -6.23}}}, "largest_change_of_a_component_with_finer_meshes_and_sheets_in_r²SCAN": {"equal_mean_free_paths": {"1e-10_m3_C": 0.097, "percent_of_the_largest_component": 0.1}, "equal_relaxation_times": {"1e-10_m3_C": 0.11, "percent_of_the_largest_component": 0.1}}}, "copper_calculated_likewise": {"Hall_coefficient_at_295_K_1e-10_m3_C": {"with_the_phonons'_scattering": {"r²SCAN": -0.399, "PBEsol": -0.389, "RPBE": -0.477}, "equal_mean_free_paths": {"r²SCAN": -0.357, "PBEsol": -0.358, "LAK": -0.35, "HSE06": -0.375}, "equal_relaxation_times": {"r²SCAN": -0.452, "PBEsol": -0.453, "LAK": -0.444, "HSE06": -0.472}}, "transverse_magnetoresistance_at_100_T_nm_percent": {"r²SCAN": 0.027, "PBEsol": 0.027, "LAK": 0.027, "HSE06": 0.028}}, "structure_in_r²SCAN": {"conventional_cell": {"lengths_A": [4.3796, 4.3796, 14.7571], "angles_deg": [90.0, 90.0, 90.0]}, "primitive_vectors_A": [[-2.1898, 2.1898, 7.3786], [2.1898, -2.1898, 7.3786], [2.1898, 2.1898, -7.3786]], "fractional_sites": [["La", 0.9999, 0.9999, 0.0], ["La", 0.7499, 0.2499, 0.5], ["Al", 0.4168, 0.4168, 0.0], ["Al", 0.1668, 0.6668, 0.5], ["Ge", 0.5838, 0.5838, 0.0], ["Ge", 0.3338, 0.8338, 0.5]]}, "notes_on_the_results": {"doubts": ["In HSE06 its Fermi surface is small, so a slight shift of its bands or slight doping could change these values greatly.", "In HSE06 the program found a gap on its coarse mesh, and warned that it may be false.", "In r²SCAN its bands' parts of the mean Hall coefficient for equal paths nearly cancel, so unequal scattering could change even its sign."]}, "run_times": ["r²SCAN relaxation of the crystal, with a search for lower electronic states, in our DFT code (6 atoms): 622 s on 32 vCPUs (Intel Xeon).", "r²SCAN Fermi sheets at 295 K, with their orbits in a magnetic field, in our DFT code (6 atoms): 166 s on 16 vCPUs (Intel Xeon).", "r²SCAN Fermi sheets at 0 K, with their orbits in a magnetic field, in our DFT code, 2 runs (6 atoms): 74 to 184 s each on 16 vCPUs (Intel Xeon).", "PBEsol Fermi sheets at 295 K, with their orbits in a magnetic field, in our DFT code (6 atoms): 108 s on 16 vCPUs (AMD EPYC).", "PBEsol Fermi sheets at 0 K, with their orbits in a magnetic field, in our DFT code (6 atoms): 58 s on 16 vCPUs (Intel Xeon).", "LAK Fermi sheets at 295 K, with their orbits in a magnetic field, in our DFT code (6 atoms): 116 s on 16 vCPUs (AMD EPYC).", "LAK Fermi sheets at 0 K, with their orbits in a magnetic field, in our DFT code (6 atoms): 63 s on 16 vCPUs (Intel Xeon).", "HSE06 Fermi sheets at 295 K, with their orbits in a magnetic field, in our DFT code (6 atoms): 190 s on 16 vCPUs (AMD EPYC).", "HSE06 Fermi sheets at 0 K, with their orbits in a magnetic field, in our DFT code (6 atoms): 197 s on 16 vCPUs (Intel Xeon).", "r²SCAN with spin–orbit coupling Fermi sheets at 295 K, with their orbits in a magnetic field, in our DFT code, in which at least one calculation stopped for want of memory: 147 s on 16 vCPUs (AMD EPYC).", "r²SCAN with spin–orbit coupling Fermi sheets at 295 K, with their orbits in a magnetic field, in our DFT code (6 atoms): 105 s on 16 vCPUs (AMD EPYC).", "r²SCAN with spin–orbit coupling Fermi sheets at 0 K, with their orbits in a magnetic field, in our DFT code (6 atoms): 124 s on 16 vCPUs (AMD EPYC).", "r²SCAN with spin–orbit coupling Fermi sheets at 295 K, for the sum over their triangles, in our DFT code (6 atoms): 861 s on 16 vCPUs (Intel Xeon)."]}